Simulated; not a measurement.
{"formula": "Ba6BiB3S12", "space_group": "P2_1/c", "property": "the band gap in the modified Becke–Johnson potential, a semilocal stand-in for a hybrid", "method": {"name": "the mBJ potential, starting from the crystal as relaxed in r²SCAN+rVV10", "program": "VASP 6.6.1", "run_in": "mBJ", "in_general": "Tran and Blaha's potential (2009) is made for gaps. It is self-consistent on the ground state's structure and magnetic order, without spin–orbit coupling. In our tests against measured gaps, it erred by 0.2 eV without bias for 29 common s–p semiconductors, where r²SCAN was 0.55 too low. mBJ averaged 0.7 too low for wide-gap insulators, 0.4 for empty d shells and 1.3 for copper(I). Open d shells can be far off. VASP gives the potential and its levels, and our own scripts find the band edges.", "caveats": ["The authors of mBJ fitted its two parameters to the measured band gaps of 23 solids, and this crystal may have been among them."]}, "values": {"band_gap_in_mBJ_in_eV": 3.27, "excess_of_the_least_direct_gap_over_the_band_gap_in_mBJ_in_eV": 0}, "structure": {"cell": {"a": 12.902, "b": 21.126, "c": 8.367, "beta": 101.57}, "sites": [["Ba", "4e", 0.0115, 0.158, 0.3689], ["Ba", "4e", 0.109, 0.6324, 0.6601], ["Ba", "4e", 0.2638, 0.0822, 0.0638], ["Ba", "4e", 0.2694, 0.0125, 0.5518], ["Ba", "4e", 0.3678, 0.638, 0.4065], ["Ba", "4e", 0.4849, 0.6665, 0.9723], ["Bi", "4e", 0.2604, 0.2451, 0.7392], ["B", "4e", 0.0573, 0.0061, 0.7694], ["B", "4e", 0.2365, 0.7203, 0.0293], ["B", "4e", 0.4711, 0.5316, 0.7339], ["S", "4e", 0.0783, 0.0185, 0.2401], ["S", "4e", 0.0931, 0.0853, 0.7101], ["S", "4e", 0.1104, 0.205, 0.0253], ["S", "4e", 0.1335, 0.7379, 0.3938], ["S", "4e", 0.1653, 0.5477, 0.3485], ["S", "4e", 0.2296, 0.6346, 0.0339], ["S", "4e", 0.2631, 0.1533, 0.4225], ["S", "4e", 0.3365, 0.5571, 0.732], ["S", "4e", 0.3462, 0.7401, 0.6617], ["S", "4e", 0.4093, 0.2061, 0.1149], ["S", "4e", 0.4342, 0.0886, 0.8154], ["S", "4e", 0.4943, 0.5493, 0.206]], "relaxed_in": "r²SCAN+rVV10", "starting_structure": "a measured one from the Crystallography Open Database"}, "notes_on_the_results": {"notes": ["Band gap in mBJ, by VASP, on the structure that r²SCAN+rVV10 gave: 3.27 eV, direct, at the zone-boundary point k = (0.5, 0, 0). Here k is in the reciprocal axes of the conventional cell.", "The potential's strength c, which follows from the cell's mean of |∇ρ|/ρ, is 1.25. Becke and Johnson's own potential has c = 1.", "Band gap in r²SCAN+rVV10 itself, by our DFT code in the ground state: 2.86 eV, direct, at a point near k = (0.04, 0, −0.12)."]}, "run_times": {"this_calculation": ["VASP, mBJ ground state and band-edge search (88 atoms, 6 k-points): 4.3 h on 60 vCPUs (AMD EPYC)."]}}